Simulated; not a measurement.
{"formula": "Li2SrSnS4", "space_group": "I-42m", "property": "refractive index and optical absorption", "method": {"name": "r²SCAN by independent particles, moved to HSE06's gap, without excitons, local fields, phonons or spin–orbit coupling", "program": "dft", "known_error": "In our tests on 54 crystals with direct gaps over 1.2 eV, it missed the refractive index measured below the gap by 3% on average, while Abbe numbers were about a quarter too high, and absorption near the edge was often only half the measured."}, "notes": ["The onsets share the error of HSE06's gap. In our tests on 150 semiconductors to which it gave 1 to 4 eV, HSE06 missed the measured gap by 0.3 eV on average, and was up to about 1 eV too narrow in ionic ones.", "Coordinates of k are in the reciprocal axes of the conventional cell.", "The remaining notes are on the crystal's structure and ground state.", "The gap in r²SCAN is typically 20 to 30% too narrow, by our tests."], "structure": {"cell": {"a": 6.693, "c": 8.011}, "sites": [["Li", "4d", 0, 0.5, 0.25], ["Sr", "2a", 0, 0, 0], ["Sn", "2b", 0, 0, 0.5], ["S", "8i", 0.2074, 0.2074, 0.3289]], "relaxed_in": "r²SCAN", "starting_structure": "a measured one from the Crystallography Open Database"}, "values": {"refractive_index_at_long_wavelengths": 2.17, "electronic_permittivity": 4.72, "refractive_index_at_589_nm": 2.26, "refractive_index_at_589_nm_by_polarisation": {"across c": 2.28, "along c": 2.23}, "birefringence_at_long_wavelengths": 0.034, "birefringence_at_589_nm": 0.042, "abbe_number": 18, "onset_of_direct_absorption_at_1_per_μm_eV": 4.12, "onset_above_band_gap_eV": 0.49, "onset_of_direct_absorption_at_10_per_μm_eV": 4.29, "direct_absorption_at_589_nm_per_μm": 0, "efficiency_of_an_ideal_solar_cell_0.5_μm_thick_by_direct_absorption_percent": 0.0}, "measured": ["The measured optical gap is 3.1 eV, at an unstated temperature, from the absorption edge, taken here to be of the form with space group I-42m (Wu et al., Chemical Science, 2019).", "A measured optical gap includes the effect of vibrations, which usually narrow it, by as much as 1 eV in the widest gaps. The exciton's binding lowers it too, and only some calculations include that. It can lie above a calculated one where the gap is indirect or forbidden, or where it is read from a Tauc plot, which depends on the kind of transition that is assumed."], "ground_state": {"method": "r²SCAN", "program": "dft", "energy_above_hull_meV_per_atom": 0, "magnetic_order": "none"}, "notes_on_the_results": {"notes": ["Every transition is moved up by 0.67 eV, which makes the least direct gap 3.66 eV, as in HSE06. That is also its band gap, to within 0.02 eV.", "The transition across r²SCAN's least direct gap, at the zone-boundary point k = (0, 0, 1), is forbidden or nearly so: its Kane energy 2|p|²/m is under 0.01 eV. The first transition at that point whose mean Kane energy is 1 eV or more lies 1.61 eV higher.", "Direct absorption that is under 1 per μm, but can still matter in a thick piece, begins at the least direct gap of 3.66 eV.", "Some polarisation reaches 1 per μm at 4.11 eV, and at 4.20 eV all of them do, a spread of 0.09 eV. By axis, it is first reached at 4.11 eV across c and 4.20 eV along c.", "Up to 11 eV, the mean ε₂, smoothed, has peaks of 6.0 at 4.5 eV and 9.4 at 6.5 eV."]}, "run_times": {"this_property": ["HSE06 single point with band energies (8 atoms, 75 k-points, bands at 7 k-points): 19 s on 16 vCPUs (AMD EPYC).", "r²SCAN single point with independent-particle optics, 2 runs (8 atoms, 5×5×5 k-mesh): 9 s (1 k-point for the optics, 21 empty bands) and 40 s (40 empty bands) on 4 vCPUs (AMD EPYC).", "Together these used 8.3 vCPU-minutes."]}}